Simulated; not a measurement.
{"formula": "La6Cu2Au", "space_group": "Immm", "property": "orbital make-up of the electronic states", "method": {"name": "r²SCAN, with Löwdin's projections of the states", "program": "our DFT code", "known_error": "In our tests on 61 crystals, our DFT code and VASP agreed within 0.05 eV on a centre and 1 point on a share nine times in ten, but another choice of orbitals often changes a share by 10 to 60% of itself, and typically moves a centre by 0.1 eV, or by 0.3 for an early metal's d and 0.7 for a metal's p."}, "notes": ["Our DFT code projects the states on free atoms' orbitals, made orthogonal by Löwdin's method, and our own script averages over energy, so counts and shares are approximate.", "A shell's centre is the mean energy of the middle 80% of its filled states, over all its element's atoms, and its marks are the means around their 10% and 90% points. Its count includes its share of the bonds, so a formally empty shell has one too.", "Energies are from the Fermi level, and states are counted down to −12 eV, or −17 for La 5d. A shell may have gaps between its marks, so its centre is a mean and needn't be a level. Weight in a distant band can pull a mark far out, and the centre too.", "Densities of states are of both spins, and are converged to about 5%, except beside narrow peaks and in dips. Those at the Fermi level are averaged over about 0.1 eV, so beside a steep edge they take in its tail.", "The rest of the states lies in shells that aren't named, such as most elements' outer s, or in no orbital, as between the atoms. Most metals' empty p shells aren't projected on, so their neighbours' counts and shares take in part of that weight.", "The d shell of La is wide enough to take in part of the neighbours' states, so its weight in the filled states and at the Fermi level can be too high.", "The f shell of La is empty in the free atom, so its count is mixed in from other states, and its weight in the filled states and at the Fermi level depends much on the projection.", "These states are calculated without spin–orbit coupling, which would split Au 5d."], "values": {"filled_shells": {"La 5d": {"electrons_per_atom": 2.3, "centre_eV": -1.36, "lower_mark_eV": -4.0, "upper_mark_eV": -0.2}, "La 4f": {"electrons_per_atom": 0.1, "centre_eV": -1.25, "lower_mark_eV": -4.0, "upper_mark_eV": -0.1}, "Cu 3d": {"electrons_per_atom": 9.6, "centre_eV": -3.37, "lower_mark_eV": -3.7, "upper_mark_eV": -3.0}, "Au 5d": {"electrons_per_atom": 9.5, "centre_eV": -4.86, "lower_mark_eV": -5.1, "upper_mark_eV": -4.5}}, "states_at_the_fermi_level_per_eV_per_atom": 1.01, "mean_states_per_eV_per_atom_in_ranges_from_the_fermi_level": {"−1.5 to 0 eV": 0.92, "−0.3 to 0 eV": 0.99, "0 to 0.3 eV": 1.16, "0 to 1.5 eV": 1.59}, "shares_at_the_fermi_level_percent": {"La 5d": 74, "La 4f": 8, "Cu 3d": 2, "Au 5d": 1, "the rest": 15}, "states_at_the_fermi_level_per_eV_per_atom_of_its_element": {"La 5d": 1.13, "La 4f": 0.12, "Cu 3d": 0.087, "Au 5d": 0.097}}, "structure": {"cell": {"a": 9.918, "b": 10.289, "c": 10.403}, "sites": [["La", "8l", 0, 0.3169, 0.2513], ["La", "8m", 0.1925, 0, 0.1694], ["La", "8n", 0.2732, 0.33, 0], ["Cu", "4g", 0, 0.1479, 0], ["Cu", "4i", 0, 0, 0.3806], ["Au", "2b", 0, 0.5, 0.5], ["Au", "2d", 0.5, 0, 0.5]], "relaxed_in": "r²SCAN", "starting_structure": "a calculated one from the Alexandria database"}, "ground_state": {"method": "r²SCAN", "program": "our DFT code", "energy_above_hull_meV_per_atom": 48, "magnetic_order": "none"}, "notes_on_the_results": {"notes": ["Within 1.5 eV of the Fermi level the density of states, per eV and atom and averaged over about 0.1 eV, is highest (2.31) at the upper end of that range. Within 1.5 eV of the Fermi level it is lowest (0.73) at −1.45 eV."]}, "run_times": {"this_property": ["Our DFT code, r²SCAN single point with density of states (18 atoms, 5×5×5 k-mesh, 9×9×9 k-mesh for the density of states): 2.0 min on 16 vCPUs (Intel Xeon)."]}}